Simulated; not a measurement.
{"formula": "SiC", "space_group": "F-43m", "property": "relaxed structure and ground state", "method": {"name": "r²SCAN+rVV10", "program": "dft", "in_general": "The crystal is relaxed with density functional theory in a plane-wave PAW code, using r²SCAN+rVV10, with spin. That is r²SCAN, a meta-GGA functional, with the nonlocal rVV10 term for dispersion forces. DFT starts from a learned potential's guess (PET-MAD or PET-OMat) where that lies near the starting structure, and from the starting structure too where the guess goes far. A few collinear magnetic orders are tried wherever a moment survives, and the relaxation keeps the starting symmetry unless such an order lowers it. All this is at 0 K, for perfectly ordered crystals, without zero-point energy, spin–orbit coupling or a Hubbard U."}, "structure": {"cell": {"a": 4.352}, "sites": [["Si", "4a", 0, 0, 0], ["C", "4c", 0.25, 0.25, 0.25]], "relaxed_in": "r²SCAN+rVV10", "starting_structure": "a measured one from the Crystallography Open Database", "before_relaxation": {"space_group": "F-43m", "cell": {"a": 4.358}, "sites": [["Si", "4a", 0, 0, 0], ["C", "4c", 0.25, 0.25, 0.25]]}}, "values": {"volume_Å3_per_atom": 10.3, "density_g_per_cm3": 3.23, "formation_energy_eV_per_atom": -0.324, "cohesive_energy_eV_per_atom": 6.59, "band_gap_eV": 1.68, "least_direct_gap_eV": 5.02, "magnetic_order": "none"}, "measured": ["Measured at an unlisted temperature: a = 4.358 Å (Burdick and Owen, Journal of the American Chemical Society, 1918; COD 1011031). Cells that old were often given in kX units, and so may be 0.2% too short. The relaxed volume is 0.4% smaller."], "notes_on_the_results": {"notes": ["Relaxed SiC: space group F-43m, 2 atoms in the primitive cell, 10.30 Å³ per atom, 3.23 g/cm³", "Neighbours: Si has 4 C at 1.88 Å [SiC₄ tetrahedron]. C has 4 Si at 1.88 Å. The shortest Si–Si distance is 3.08 Å.", "Formation energy: −0.324 eV per atom, from Si (space group Fd-3m) and graphite (space group P6_3/mmc).", "Magnetism: no moments survive from a start with parallel spins.", "Band gap (r²SCAN+rVV10): 1.68 eV, indirect, from Γ to X. The least direct gap is 5.02 eV, at X."]}, "run_times": {"this_calculation": ["r²SCAN+rVV10 single point, 2 runs (2 atoms): 2 s (432 k-points, spin-polarised) and 2 s (12×12×12 k-mesh) on 4 vCPUs (Intel Xeon).", "r²SCAN+rVV10 relaxation (2 atoms, 432 k-points, 4 steps): 6 s on 4 vCPUs (Intel Xeon).", "r²SCAN+rVV10 single point with band energies, 4 runs (2 atoms, 432 k-points): from 1 s (bands at 96 k-points) to 2 s (bands at 23 k-points) on 4 vCPUs (Intel Xeon), summing to 5 s.", "Together these used 60 vCPU-seconds."]}}